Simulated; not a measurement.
{"formula": "Li2NpCl6", "space_group": "P4_2/mnm", "property": "magnetic ground state among collinear orders", "method": {"name": "r²SCAN", "program": "dft", "known_error": "On compounds of Ce, Yb and the actinides in our tests, it told rightly whether a magnet has a net moment or is an antiferromagnet in 29 of 41, and gave moments to 30 of 43 that have no magnetic order."}, "notes": ["The moments are spins alone, and a site's is that within a sphere whose radius is about 0.4 of its atom's shortest bond.", "The values with spin–orbit coupling rest on a further run, with no atom moved and the spins started along c. All the others leave it out. A small change in an actinide's spin doesn't show that the coupling matters little.", "A partly filled 5f shell has several states in r²SCAN, and a calculation can end in one that is up to 0.1 eV per atom above the lowest, with another gap and another ranking of the magnetic orders.", "The moments on neptunium are the spins alone, without the orbital moment, which opposes the spin and is usually as large or larger. The real moments on neptunium, and their order, may be quite different, or they may vanish.", "r²SCAN puts the filled 5f levels of neptunium too high and the empty ones too low, so the real gap may be much wider than r²SCAN's, as it was by 1.5 to 2 eV in our tests of three dioxides.", "With spin–orbit coupling a gap in r²SCAN is usually too narrow, so it needn't be nearer the real one than the gap without."], "caution": "Some of these results are doubtful; see the notes after them.", "structure": {"cell": {"a": 6.163, "c": 11.505}, "sites": [["Li", "4e", 0, 0, 0.3336], ["Np", "2a", 0, 0, 0], ["Cl", "4f", 0.3015, 0.3015, 0], ["Cl", "8j", 0.2998, 0.2998, 0.3312]], "relaxed_in": "r²SCAN", "starting_structure": "a calculated one from the Alexandria database"}, "values": {"magnetic_order": "antiferromagnetic", "kind_of_order_is_decided_in_this_method": false, "net_moment_μB_per_formula_unit": 0.0, "site_moments_μB": {"Np": [2.87, -2.87]}, "with_spin_orbit": {"sizes_of_spin_moments_μB": {"Np": 2.73}}, "without_it_on_the_same_k_points": {"sizes_of_spin_moments_μB": {"Np": 2.87}}, "list_of_orders_from_another_structure_or_filling": [{"order": "the ground state's order (spins opposed in all of the Np–Np pairs at 6.14 Å and half at 7.26 Å)", "energy_meV_per_magnetic_atom": -384}, {"order": "spins opposed in none of the Np–Np pairs at 6.14 Å and all at 7.26 Å", "energy_meV_per_magnetic_atom": -192}, {"order": "spins opposed in half of the Np–Np pairs at 6.14 Å and half at 7.26 Å", "energy_meV_per_magnetic_atom": -174}, {"order": "parallel spins", "energy_meV_per_magnetic_atom": 0}]}, "ground_state": {"method": "r²SCAN", "program": "dft", "energy_above_hull_meV_per_atom": 0}, "notes_on_the_results": {"notes": ["By their coarse meshes of k-points, the list's energies can be several meV off.", "The runs in the list of orders had another structure, spin state or filling of the orbitals than the ground state, so their energies don't measure the coupling of its spins.", "Spins are opposed in all of the Np–Np pairs at 6.16 Å and in half at 7.22 Å. The spins form alternating (110) layers, 4.4 Å apart. With its spins parallel, the net moment is 3.00 μB per formula unit, which counts the spin outside the spheres too.", "This is the lowest state found from six collinear starts. The list's distances and energies, per Np, are from rougher runs with fewer k-points, on the structure relaxed from parallel spins. With the two compared states relaxed and with the full k-points, this state lies 405 meV per Np below parallel spins. The list leaves out further states, from +0.1 up.", "Its orders lie further apart than couplings of spins could put them, mostly by their fillings of the 5f orbitals, so the order is in doubt."]}}